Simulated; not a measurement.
{"formula": "C4H14MnN8O6", "space_group": "P-1", "property": "surface energy and band edges", "of": {"face": "(1 2 1)", "termination": "O, with H at 0.18 Å beneath it as cut"}, "method": {"name": "r²SCAN+rVV10 on a slab, with HSE06 for the band edges that are marked so", "program": "dft", "known_error": "Magnets with a gap are untested, and on ten faces of other crystals ionisation energies were on average 0.8 eV too low in r²SCAN and 0.4 eV off in HSE06, and up to 1.7 and 1.1 too low."}, "notes": ["The slab was started in the crystal's magnetic order, and no other was tried at the face.", "Layers, chains or molecules can stay where the learned potential left them, with forces under the limit, so the outer atoms' moves are unsure.", "The moments are sizes, for each element's outermost atoms, however deep those lie. Each is within a sphere whose radius is about 0.4 of its atom's shortest bond, so a change in that bond at the face changes the value by that alone.", "The slab's atoms weren't shaken in DFT, so any distortion that orders the orbitals at the face may have been missed. In our tests with a U on six faces whose ions have a choice of orbitals, shaking lowered two surface energies, by 12 and 23%.", "The slab is bare and stoichiometric. A learned potential (PET-OMat) chose its cut and starting positions, from which r²SCAN+rVV10 relaxed it, with its middle held. A reconstruction may have been missed.", "The remaining notes are on the crystal's structure and ground state.", "Without a U, the gap in r²SCAN+rVV10 of a compound with moments on an open d shell can be several times too narrow.", "r²SCAN+rVV10 can choose the wrong magnetic order, or give one to a crystal that really has none."], "caution": "The crystal's structure or ground state is in some doubt; see the notes after the results.", "values": {"surface_energy_J_per_m2": 0.22, "ionisation_energy_eV": 5.3, "electron_affinity_eV": 4.82, "ionisation_energy_hse06_eV": 6.58, "electron_affinity_hse06_eV": 4.44, "gap_at_face_eV": 0.49, "tensile_surface_stress_averaged_over_directions_N_per_m": 0.5, "outer_atoms_move_out_from_slab_middle_A": {"O": 0.17}, "moment_within_spheres_of_topmost_atoms_μB": {"Mn": 4.09}, "their_moment_within_spheres_in_the_crystal_μB": {"Mn": 4.17}}, "structure": {"cell": {"a": 6.214, "b": 7.186, "c": 7.881, "alpha": 71.02, "beta": 74.94, "gamma": 69.89}, "sites": [["Mn", "1a", 0, 0, 0], ["C", "2i", 0.1387, 0.7059, 0.3706], ["C", "2i", 0.208, 0.1317, 0.555], ["O", "2i", 0.1432, 0.1863, 0.069], ["O", "2i", 0.3572, 0.7915, 0.9362], ["O", "2i", 0.3315, 0.4672, 0.8327], ["N", "2i", 0.0473, 0.1672, 0.7042], ["N", "2i", 0.0989, 0.6667, 0.5517], ["N", "2i", 0.1232, 0.2295, 0.3997], ["N", "2i", 0.4294, 0.0067, 0.5737], ["H", "2i", 0.1466, 0.1966, 0.1912], ["H", "2i", 0.1893, 0.304, 0.9783], ["H", "2i", 0.3049, 0.6398, 0.2959], ["H", "2i", 0.2541, 0.5312, 0.7219], ["H", "2i", 0.3211, 0.5833, 0.8764], ["H", "2i", 0.4703, 0.7364, 0.0187], ["H", "2i", 0.4307, 0.8609, 0.8162]], "relaxed_in": "r²SCAN+rVV10", "starting_structure": "a measured one from the Crystallography Open Database", "slab": {"atoms": 165, "thickness_A": 17.4, "surface_cell": {"a": 8.68, "b": 10.5, "gamma": 77.0}}}, "ground_state": {"method": "r²SCAN+rVV10", "program": "dft", "energy_above_hull_meV_per_atom": 185, "magnetic_order": "ferromagnetic", "kind_of_order_is_decided_in_this_method": false}, "notes_on_the_results": {"notes": ["The cut breaks 2.3 Mn–O (2.10 Å) bonds per nm², besides 2.3 H···O (1.80 Å) hydrogen bonds, for the two new faces together.", "Another cut of this face gives 0.24 J/m².", "The remaining notes are on the crystal's structure and ground state.", "The magnetic order is undecided, since the lowest states are too close to rank with confidence.", "The gap depends on the order: in r²SCAN+rVV10 and on the same k-points, another state, with opposed spins and no net moment, has a gap that is 0.08 eV wider.", "With one of its ions in another spin state, the crystal lies lower than in the state to which the values belong."]}, "run_times": {"this_property": ["The learned potential PET-OMat, first guess at the structure, which DFT may not use (33 atoms): 21 s on 4 vCPUs (AMD EPYC).", "The learned potential PET-OMat, screening and relaxations of candidate slabs, 5 runs: from 9 s (at most 96 atoms) to 26 min (at most 200 atoms, 10 faces) on 16 vCPUs (AMD EPYC), summing to 44 min.", "r²SCAN+rVV10 relaxation in a fixed cell, 8 runs (spin-polarised, cell with vacuum): from 81 s (66 atoms, 12 k-points, 11 steps) to 4.0 min (165 atoms, 9 k-points, 10 steps) on 16 vCPUs (AMD EPYC), summing to 19 min.", "r²SCAN+rVV10 single point, 15 runs (spin-polarised): from 18 s (33 atoms, 112 k-points) to 1.9 min (165 atoms, 12 k-points, cell with vacuum) on 16 vCPUs (AMD EPYC), summing to 13 min.", "r²SCAN+rVV10 single point with band energies, 6 runs (spin-polarised): from 8 s (33 atoms, 24 k-points, bands at 1 k-point) to 3.6 min (165 atoms, 12 k-points, bands at 17 k-points, cell with vacuum) on 16 vCPUs (AMD EPYC), summing to 12 min.", "HSE06 single point with band energies (33 atoms, 24 k-points, bands at 5 k-points, spin-polarised): 44 s on 16 vCPUs (AMD EPYC).", "HSE06 single point, 4 runs (spin-polarised, cell with vacuum): from 2.5 min to 3.6 min (both of those: 99 atoms, 4 k-points) on 16 vCPUs (AMD EPYC), summing to 12 min.", "Together these used 27 vCPU-hours.", "These runs were for 4 cuts of its faces together."]}}